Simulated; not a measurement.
{"formula": "Hf4InAl", "space_group": "C2/m", "property": "relaxed structure and formation energy", "method": {"name": "r²SCAN", "program": "dft", "known_error": "On alloys and other crystals with few anions or none in our tests, it missed measured formation enthalpies by 0.05 eV per atom and volumes by 1.5% on average. Its competing phases and elements may have used any of our builds. Put on one zero, their energies agreed within 0.13 meV per atom in nine of ten, but about one magnetic run in fifty ended in another state."}, "notes": ["DFT took every step of the relaxation. No distortion of lower symmetry was looked for, except any that an order of spins or orbitals brings, so the crystal may be unstable against one.", "The values with spin–orbit coupling rest on a further run, with no atom moved. All the others leave it out.", "The hull is built from a list of measured and predicted phases of these elements, in the same method. Most of those were relaxed by a learned potential and then loosely by DFT, which in a few left the potential's cell as it was.", "In our tests the cohesive energies of 22 transition metals missed by 0.4 eV per atom on average, and a compound carries its elements' errors in proportion.", "The states at the Fermi level are averaged over about 0.1 eV.", "A label such as Hf1 counts that element's sites, in the structure's order.", "The formation energy is relative to hcp Hf, tetragonal In and fcc Al.", "Our list of phases has no other structure of this formula, so none was compared."], "structure": {"cell": {"a": 10.557, "b": 3.222, "c": 7.933, "beta": 112.03}, "sites": [["Hf", "4i", 0.3358, 0, 0.1754], ["Hf", "4i", 0.3387, 0, 0.6622], ["In", "2a", 0, 0, 0], ["Al", "2c", 0, 0, 0.5]], "relaxed_in": "r²SCAN", "before_relaxation": {"source": "a calculated one from the Alexandria database", "space_group": "C2/m", "cell": {"a": 10.536, "b": 3.225, "c": 8.028, "beta": 112.33}, "sites": [["Hf", "4i", 0.3348, 0, 0.1757], ["Hf", "4i", 0.3385, 0, 0.6615], ["In", "2a", 0, 0, 0], ["Al", "2c", 0, 0, 0.5]]}}, "values": {"formation_energy_eV_per_atom": -0.241, "energy_above_hull_meV_per_atom": 51, "cohesive_energy_eV_per_atom": 5.48, "band_gap_eV": 0.0, "states_at_fermi_level_per_eV_per_atom": 0.46, "unenhanced_sommerfeld_coefficient_mJ_per_K2_per_mol_of_atoms": 1.08, "density_g_per_cm3": 11.36, "volume_Å3_per_atom": 20.85, "magnetic_order": "none", "formation_energy_with_spin_orbit_eV_per_atom": -0.244, "band_gap_with_spin_orbit_eV": 0.0, "states_at_fermi_level_with_spin_orbit_per_eV_per_atom": 0.47, "dimensions_of_bonding": 3, "is_polar": false, "nearest_neighbours_Å": {"Hf–Al": 2.97, "Hf–In": 3.04}, "neighbours": {"Hf1": "2 Al at 2.98 Å, 3 In (2 at 3.06 and 1 at 3.29 Å) and 7 Hf at 3.07 to 3.22 Å [cuboctahedron]", "Hf2": "3 Al (2 at 2.97 and 1 at 3.31 Å), 7 Hf at 3.02 to 3.22 Å and 2 In at 3.04 Å [cuboctahedron]", "In": "10 Hf (4 at 3.04, 4 at 3.06 and 2 at 3.29 Å) and 2 In at 3.22 Å [cuboctahedron]", "Al": "10 Hf (4 at 2.97, 4 at 2.98 and 2 at 3.31 Å) and 2 Al at 3.22 Å [cuboctahedron]"}, "shortest_distances_of_other_pairs_Å": {"In–Al": 3.97}, "lowest_mixture_of_other_formulas": [{"formula": "Hf3In", "space_group": "I4/mmm", "share_of_atoms": 0.444, "formation_energy_eV_per_atom": -0.185, "structure_is_by_analogy": true}, {"formula": "Hf4Al3", "space_group": "P6/mmm", "share_of_atoms": 0.389, "formation_energy_eV_per_atom": -0.446, "structure_is_from": "the Materials Project"}, {"formula": "Hf2In", "space_group": "I4/mmm", "share_of_atoms": 0.167, "formation_energy_eV_per_atom": -0.22, "structure_is_by_analogy": true}], "energy_above_that_mixture_meV_per_atom": 51}, "notes_on_the_results": {"notes": ["No lower state came from starting with parallel spins."]}, "run_times": {"relaxation_and_ground_state": ["The learned potential PET-MAD, first guess at the structure, which DFT may not use (6 atoms): 9 s on 4 vCPUs (Intel Xeon).", "r²SCAN single point, 10 runs (6 atoms): from 17 s (100 k-points, spin-polarised) to 52 s (288 k-points, spin-polarised, light settings) on 4 vCPUs (Intel Xeon), summing to 4.9 min.", "r²SCAN relaxation, 3 runs (6 atoms): from 9 s to 15 s (both of those: 288 k-points, 5 steps) on 16 vCPUs, summing to 36 s.", "r²SCAN relaxation (6 atoms, 120 k-points, 5 steps): 34 s on 4 vCPUs (Intel Xeon).", "r²SCAN single point with band energies (6 atoms, 400 k-points, bands at 482 k-points): 19 s on 16 vCPUs (Intel Xeon).", "r²SCAN single point with density of states (6 atoms, 144 k-points, 1,152-point k-mesh for the density of states): 6 s on 16 vCPUs (AMD EPYC).", "r²SCAN+SOC single point with density of states (6 atoms, 144 k-points, 1,152-point k-mesh for the density of states): 20 s on 16 vCPUs (AMD EPYC).", "Together these used 44 vCPU-minutes."]}}